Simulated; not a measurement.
{"formula": "CsAu2SbSe4", "space_group": "I222", "property": "Mössbauer parameters", "of": {"nucleus": "197Au"}, "method": {"name": "r²SCAN+rVV10", "program": "dft", "known_error": "Those of linear gold(I) were 11 to 38% too small, and those of square-planar gold(III) up to 1.9 mm/s off, most of all where the measured one is near zero."}, "notes": ["Spin–orbit coupling is left out, which can move the gradients at and beside Au and Sb. In our tests it moved some heavy elements' by next to nothing, and Bi's in Bi₂Se₃ by over half.", "The remaining notes are on the crystal's structure and ground state.", "Without spin–orbit coupling, a narrow gap in r²SCAN+rVV10 of a compound of Sb, Te, Hg or Tl can be too wide as well as too narrow."], "structure": {"cell": {"a": 6.604, "b": 8.554, "c": 9.182}, "sites": [["Cs", "2a", 0, 0, 0], ["Au", "4j", 0, 0.5, 0.1666], ["Sb", "2c", 0, 0, 0.5], ["Se", "8k", 0.2103, 0.1746, 0.3383]], "relaxed_in": "r²SCAN+rVV10", "starting_structure": "a calculated one from the Alexandria database"}, "values": {"sites": {"Au": {"isomer_shift_mm_per_s": null, "quadrupole_splitting_mm_per_s": -4.69, "Vzz_1e21_V_per_m2": -43.8, "asymmetry": 0.25, "Vzz_axis": "towards a neighbouring Se"}}}, "ground_state": {"method": "r²SCAN+rVV10", "program": "dft", "energy_above_hull_meV_per_atom": 60, "magnetic_order": "none"}, "notes_on_the_results": {"notes": ["The parameters are for atoms at rest. Velocities are for the γ ray of 77.3 keV. The splitting has the sign of eQVzz, for the ground level's tabulated quadrupole moment Q of +547 mb (Stone, IAEA, INDC(NDS)-0833, 2021).", "At Au the isomer shift comes out as +1.97 mm/s.", "By Löwdin's projections in the DFT code, Au's d orbitals hold 9.71 electrons, and dxy + dx²−y² − (dxz + dyz)/2 − dz² is +0.20, with z along the axis of Vzz. These counts move charge from anions to cations, so they compare only between sites with like neighbours, and to about 0.03 electron. A positive imbalance makes Vzz more positive, but uneven p orbitals, which aren't counted, often outweigh it.", "The isomer shift is against a source in Pt, from the density at the nucleus by a straight line that is fitted to the measured shifts of 12 sites. It misses those by nearly a fifth of their range, so the shift isn't given as a value."]}, "run_times": {"this_property": ["r²SCAN+rVV10 single point with electric field gradients (8 atoms, 144 k-points): 60 s on 4 vCPUs (Intel Xeon).", "r²SCAN+rVV10 single point (8 atoms, 144 k-points): 53 s on 4 vCPUs (Intel Xeon).", "Together these used 7.5 vCPU-minutes."]}}